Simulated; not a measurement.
{"material": "amorphous SiO₂/largely crystalline HfO₂ with an oxide layer of 75% Sn and 25% Y", "family": "dipole layers between amorphous silica and largely crystalline hafnia", "design": {"dopant": "Sn", "codopant": "Y", "share": 25}, "added_cations_1e14_per_cm2": {"Sn": 5.44, "Y": 1.81}, "method": "Learned potentials made this structure. NEP89 quenched the two films, and PET-MAD relaxed them, and then, with every mass set to 25 u, melted the middle of the stack at 5000 K, held it at 3200 K for 4.5 ps, cooled it to 1400 K in 9 ps and then to 100 K, and relaxed it. r²SCAN at 500 eV (PAW, Γ point, dipole correction) then relaxed it for up to 12 steps, towards 0.12 eV/Å. Atoms tagged 0 stayed where the potentials put them, and those tagged 2 moved as one body. The undoped stacks' and crystalline oxides' values were calculated beforehand in the DFT code, with the same PAW files. A threshold shift is the vacuum step of a blank, which is the same stack with a layer of HfO₂, less this stack's.", "check_against_measurements": "This method missed its check: for six elements, differences between mean shifts were 0.32 V off, where 0.25 was allowed and predicting no change gives 0.44. That supports a large change's direction, and not its size. The other quantities are unchecked. No measured shift was compared for Sn. Measured with Y alone, in other stacks: −0.14 V for 0.1 nm of its oxide, and −0.22 V for 0.7 nm (Zheng et al., IEEE Transactions on Electron Devices, 2022).", "limits": "There is no silicon channel, gate metal or fixed charge, and the layer was put at the interface by hand. The potentials have no explicit long-range electrostatics. PET-MAD's energies favour large dipoles more than r²SCAN's do, so it probably exaggerates differences between layers. The slab's free faces can set its gap. The melt's height is fixed by an assumed volume for each oxide, which the added thickness mostly repeats.", "note": "This is one small glass. Its step scatters from glass to glass by 0.6 to 1.2 V, depending on the layer, so only the mean of many is a prediction. A state's shares are as the DFT code divides it among the atoms, and another division would give other shares.", "zero_of_the_shifts": "The blank only adds HfO₂ to HfO₂, which should shift nothing, yet its vacuum step lies 0.26 ± 0.05 V from that of the stack with no layer, for an unknown cause. So the zero of these shifts is unsure by about that much, and those from the blank were mostly more negative than the measured ones. This layer's mean shift is negative from the blank and positive from the stack with no layer, so the calculation doesn't show which way it moves a threshold.", "threshold_shift_of_all_cells_V": {"mean": -0.056, "standard_error": 0.067, "cells": 123, "mean_from_the_stack_with_no_layer": 0.187}, "r2SCAN": {"vacuum_step_hafnia_less_silica_eV": -0.261, "slab_gap_eV": 2.44, "highest_filled_state_shares": {"O": 0.95, "Si": 0.0, "Hf": 0.05, "Y": 0.0, "Sn": 0.0}, "lowest_empty_state_shares": {"O": 0.6, "Si": 0.05, "Hf": 0.02, "Y": 0.0, "Sn": 0.32}, "threshold_shift_V": -0.755, "largest_force_left_eV_per_angstrom": 0.084, "dopants": {"Sn": {"effective_coordination_number": 4.75, "oxygen_bond_angstrom": 2.017, "share_of_its_oxygens_on_Si": 0.42, "share_of_its_oxygens_on_Hf": 0.5}, "Y": {"effective_coordination_number": 5.85, "oxygen_bond_angstrom": 2.265, "share_of_its_oxygens_on_Si": 0.15, "share_of_its_oxygens_on_Hf": 0.92}}, "Si_O_Si_bridges": 42, "oxygens_on_one_Si": 12, "O_O_bonds": 0}, "structure_from_the_learned_potentials": {"cell_angstrom": [10.5, 10.5, 29.0], "elements": "O Si O O O Si Si Si Si O O Si O O O O Si O O O O O O Si O Si O O O O O Si O O O O Si O O Si O O Si O Si Si O O O Si Si Si Si O Si Si O Si O O O Si Si O O O O O O O O O O Hf O O O Hf Hf Hf O O O Hf O O O O Hf Hf Hf Hf O Hf Hf O O O O O Hf Hf O O O Hf Hf Hf O O O O O O O Hf O O O O O O O Hf O O Hf Hf Hf O O Hf O O O O Hf O O O O O O Hf Y O O O O O Sn Sn O O Sn Y O O O O Sn O O Sn O Sn O", "tags": "10011101111111000001100011010111011110101011100001010001110100000111000122221112212121111111212211222121222122221112111221121212211122112211221211111111111111111111111", "positions_angstrom": [[5.174, 10.029, 12.297], [4.524, 10.298, 5.702], [1.972, 4.996, 6.248], [3.13, 0.005, 9.539], [1.865, 5.04, 10.775], [5.055, 0.724, 13.391], [3.104, 3.962, 6.818], [8.662, 6.966, 15.114], [5.812, 9.044, 11.194], [1.098, 8.864, 9.737], [7.553, 5.877, 14.64], [10.208, 8.761, 13.375], [3.544, 1.213, 13.599], [7.097, 2.891, 10.372], [4.598, 0.019, 7.34], [3.506, 0.895, 5.039], [0.924, 6.164, 6.714], [7.426, 4.479, 6.095], [9.435, 8.549, 8.412], [1.083, 7.819, 13.218], [8.295, 1.222, 12.028], [1.912, 10.171, 6.644], [0.801, 6.593, 8.283], [9.848, 1.529, 6.046], [9.024, 7.748, 13.731], [6.739, 4.628, 13.982], [3.828, 8.836, 5.478], [3.432, 2.764, 16.198], [4.62, 3.964, 6.151], [3.367, 8.804, 14.352], [4.426, 5.29, 10.662], [0.081, 7.722, 9.225], [3.237, 8.404, 7.997], [5.905, 1.938, 12.708], [5.487, 5.279, 13.107], [3.25, 6.659, 12.69], [1.976, 9.953, 10.523], [7.57, 10.186, 7.296], [7.67, 3.8, 12.844], [2.565, 8.672, 6.522], [7.395, 9.28, 11.244], [9.697, 3.078, 6.453], [7.245, 2.47, 11.96], [5.481, 7.533, 11.67], [4.761, 6.154, 11.993], [2.15, 1.126, 5.922], [9.974, 0.565, 7.36], [9.91, 5.659, 6.33], [6.497, 2.114, 6.682], [3.202, 4.49, 9.915], [7.138, 0.727, 6.112], [8.621, 10.333, 11.241], [8.919, 4.444, 6.801], [8.658, 4.427, 8.42], [4.135, 9.626, 8.625], [7.301, 4.207, 9.39], [5.318, 9.185, 9.643], [2.655, 8.256, 13.063], [6.092, 4.233, 8.298], [9.818, 9.567, 12.029], [2.488, 2.455, 6.818], [8.942, 10.105, 8.178], [6.124, 3.7, 6.754], [1.508, 7.546, 6.04], [8.492, 1.073, 5.267], [7.542, 5.404, 10.462], [8.873, 0.213, 9.686], [9.986, 6.971, 10.502], [3.309, 4.565, 8.284], [6.03, 0.002, 5.166], [0.724, 1.404, 5.189], [3.087, 2.891, 10.179], [3.612, 2.72, 22.143], [5.362, 3.836, 22.424], [0.115, 5.246, 21.942], [5.355, 5.207, 23.893], [0.268, 9.419, 17.939], [7.038, 0.085, 19.898], [8.545, 2.334, 17.933], [7.115, 1.253, 23.534], [7.112, 10.497, 21.952], [5.709, 1.533, 20.104], [1.861, 10.457, 23.906], [7.037, 10.147, 16.428], [7.109, 7.97, 22.135], [5.26, 9.494, 20.233], [1.66, 9.225, 20.266], [3.65, 0.289, 17.947], [1.852, 8.018, 18.718], [3.979, 0.677, 19.944], [2.233, 2.157, 17.835], [2.345, 2.42, 14.634], [3.6, 5.247, 21.943], [0.135, 0.246, 16.302], [8.865, 3.835, 22.427], [8.858, 5.21, 23.894], [8.178, 8.156, 16.148], [3.008, 8.124, 17.093], [8.867, 10.458, 23.904], [5.362, 10.458, 23.907], [5.359, 9.088, 22.434], [3.569, 4.78, 19.589], [3.609, 10.496, 21.95], [8.985, 9.302, 20.282], [0.114, 2.72, 22.145], [3.605, 6.498, 23.528], [1.862, 3.838, 22.431], [0.147, 0.201, 19.773], [0.114, 10.498, 21.946], [0.108, 7.972, 22.138], [5.366, 2.4, 23.954], [1.854, 7.65, 23.958], [8.898, 6.256, 19.875], [5.363, 4.422, 20.354], [6.671, 6.814, 18.731], [3.613, 1.251, 23.534], [0.578, 2.513, 15.673], [7.393, 9.51, 18.238], [3.801, 2.834, 18.877], [1.865, 2.4, 23.961], [5.36, 7.648, 23.956], [2.719, 9.161, 11.746], [0.196, 1.503, 18.024], [7.107, 6.501, 23.523], [1.927, 1.275, 19.789], [7.105, 5.246, 21.938], [7.222, 5.094, 19.785], [8.86, 9.088, 22.43], [0.114, 1.249, 23.534], [5.422, 8.756, 16.662], [6.649, 1.361, 17.451], [10.463, 4.918, 19.628], [7.116, 2.721, 22.14], [8.855, 7.65, 23.955], [8.745, 0.856, 16.294], [1.769, 4.231, 20.361], [1.858, 9.088, 22.431], [3.608, 7.971, 22.144], [7.17, 3.792, 18.26], [2.131, 0.57, 15.91], [1.859, 5.208, 23.904], [8.863, 2.401, 23.961], [0.509, 6.643, 18.615], [0.108, 6.502, 23.528], [8.813, 7.859, 18.476], [8.745, 1.257, 19.574], [5.52, 0.204, 14.925], [1.696, 4.186, 17.862], [10.021, 3.376, 10.6], [9.929, 6.219, 15.83], [4.895, 7.224, 17.905], [1.603, 5.275, 12.896], [4.542, 5.266, 17.726], [3.439, 6.901, 19.38], [1.295, 2.647, 10.955], [5.388, 3.27, 17.074], [1.905, 4.735, 14.825], [1.126, 0.718, 11.038], [1.786, 3.23, 12.796], [8.876, 3.832, 20.312], [9.413, 5.21, 11.088], [9.659, 4.104, 17.766], [6.21, 3.688, 15.136], [0.472, 4.568, 16.292], [10.167, 5.315, 12.881], [3.725, 9.767, 16.102], [0.002, 9.767, 14.592]]}, "structure_after_r2SCAN": {"cell_angstrom": [10.5, 10.5, 29.0], "elements": "O Si O O O Si Si Si Si O O Si O O O O Si O O O O O O Si O Si O O O O O Si O O O O Si O O Si O O Si O Si Si O O O Si Si Si Si O Si Si O Si O O O Si Si O O O O O O O O O O Hf O O O Hf Hf Hf O O O Hf O O O O Hf Hf Hf Hf O Hf Hf O O O O O Hf Hf O O O Hf Hf Hf O O O O O O O Hf O O O O O O O Hf O O Hf Hf Hf O O Hf O O O O Hf O O O O O O Hf Y O O O O O Sn Sn O O Sn Y O O O O Sn O O Sn O Sn O", "tags": "10011101111111000001100011010111011110101011100001010001110100000111000122221112212121111111212211222121222122221112111221121212211122112211221211111111111111111111111", "positions_angstrom": [[5.193, 9.94, 12.202], [4.524, 10.298, 5.702], [1.972, 4.996, 6.248], [3.132, 0.028, 9.507], [1.889, 5.123, 10.699], [5.001, 0.696, 13.208], [3.104, 3.962, 6.818], [8.635, 6.915, 14.882], [5.862, 8.97, 11.12], [1.099, 8.856, 9.673], [7.536, 5.789, 14.514], [10.22, 8.591, 13.175], [3.486, 1.187, 13.287], [7.153, 2.822, 10.288], [4.598, 0.019, 7.34], [3.506, 0.895, 5.039], [0.924, 6.164, 6.714], [7.426, 4.479, 6.095], [9.435, 8.549, 8.412], [1.112, 7.643, 13.002], [8.334, 1.165, 12.011], [1.912, 10.171, 6.644], [0.801, 6.593, 8.283], [9.848, 1.529, 6.046], [9.004, 7.589, 13.436], [6.738, 4.526, 13.882], [3.828, 8.836, 5.478], [3.408, 2.726, 15.95], [4.62, 3.964, 6.151], [3.346, 8.764, 14.191], [4.476, 5.224, 10.601], [0.071, 7.709, 9.219], [3.237, 8.404, 7.997], [5.899, 1.876, 12.535], [5.488, 5.186, 13.028], [3.325, 6.636, 12.564], [1.96, 9.956, 10.455], [7.57, 10.186, 7.296], [7.69, 3.733, 12.74], [2.565, 8.672, 6.522], [7.437, 9.239, 11.168], [9.697, 3.078, 6.453], [7.272, 2.399, 11.874], [5.586, 7.447, 11.58], [4.816, 6.099, 11.916], [2.15, 1.126, 5.922], [9.974, 0.565, 7.36], [9.91, 5.659, 6.33], [6.497, 2.114, 6.682], [3.201, 4.492, 9.897], [7.138, 0.727, 6.112], [8.651, 10.298, 11.188], [8.919, 4.444, 6.801], [8.658, 4.427, 8.42], [4.135, 9.626, 8.625], [7.303, 4.176, 9.368], [5.332, 9.14, 9.59], [2.68, 8.182, 12.913], [6.092, 4.233, 8.298], [9.873, 9.492, 11.88], [2.488, 2.455, 6.818], [8.942, 10.105, 8.178], [6.124, 3.7, 6.754], [1.508, 7.546, 6.04], [8.492, 1.073, 5.267], [7.498, 5.365, 10.452], [8.872, 0.248, 9.655], [9.964, 6.942, 10.482], [3.309, 4.565, 8.284], [6.03, 0.002, 5.166], [0.724, 1.404, 5.189], [3.055, 2.891, 10.131], [3.568, 2.66, 21.808], [5.319, 3.777, 22.089], [0.072, 5.187, 21.607], [5.312, 5.148, 23.558], [0.228, 9.365, 17.64], [6.973, 0.068, 19.559], [8.531, 2.289, 17.638], [7.071, 1.194, 23.198], [7.069, 10.437, 21.616], [5.646, 1.513, 19.81], [1.818, 10.397, 23.57], [7.019, 10.073, 16.163], [7.066, 7.911, 21.799], [5.202, 9.46, 19.855], [1.63, 9.174, 19.945], [3.639, 0.34, 17.627], [1.794, 7.957, 18.42], [3.922, 0.657, 19.657], [2.153, 2.162, 17.582], [2.326, 2.365, 14.418], [3.557, 5.188, 21.607], [0.093, 0.179, 16.034], [8.822, 3.775, 22.092], [8.815, 5.15, 23.559], [8.137, 8.156, 15.823], [2.97, 8.127, 16.83], [8.824, 10.398, 23.568], [5.319, 10.398, 23.572], [5.316, 9.028, 22.099], [3.517, 4.76, 19.305], [3.566, 10.436, 21.615], [8.958, 9.242, 19.952], [0.071, 2.66, 21.809], [3.562, 6.439, 23.192], [1.819, 3.778, 22.095], [0.081, 0.144, 19.473], [0.07, 10.438, 21.611], [0.065, 7.912, 21.802], [5.322, 2.34, 23.618], [1.811, 7.591, 23.622], [8.851, 6.208, 19.587], [5.326, 4.372, 20.013], [6.64, 6.756, 18.401], [3.57, 1.191, 23.198], [0.542, 2.526, 15.391], [7.374, 9.429, 17.942], [3.728, 2.8, 18.632], [1.822, 2.34, 23.626], [5.317, 7.588, 23.62], [2.702, 9.142, 11.645], [0.137, 1.455, 17.717], [7.064, 6.441, 23.188], [1.863, 1.224, 19.475], [7.062, 5.186, 21.603], [7.18, 5.054, 19.469], [8.817, 9.028, 22.095], [0.071, 1.189, 23.199], [5.391, 8.699, 16.392], [6.663, 1.262, 17.271], [10.415, 4.878, 19.344], [7.073, 2.662, 21.805], [8.812, 7.59, 23.619], [8.711, 0.793, 15.958], [1.724, 4.167, 20.043], [1.815, 9.028, 22.096], [3.564, 7.911, 21.808], [7.165, 3.752, 17.943], [2.069, 0.533, 15.605], [1.816, 5.148, 23.569], [8.82, 2.341, 23.625], [0.465, 6.58, 18.316], [0.065, 6.442, 23.192], [8.788, 7.796, 18.181], [8.71, 1.204, 19.278], [5.411, 0.226, 14.76], [1.677, 4.175, 17.575], [10.031, 3.39, 10.476], [9.914, 6.247, 15.635], [4.852, 7.176, 17.63], [1.586, 5.323, 12.767], [4.495, 5.222, 17.423], [3.393, 6.865, 19.089], [1.264, 2.623, 10.865], [5.342, 3.146, 16.926], [1.934, 4.814, 14.659], [1.081, 0.704, 10.956], [1.768, 3.272, 12.65], [8.838, 3.768, 19.971], [9.366, 5.178, 11.061], [9.631, 4.068, 17.457], [6.24, 3.538, 14.995], [0.447, 4.565, 16.028], [10.147, 5.199, 12.826], [3.707, 9.768, 15.887], [0.026, 9.543, 14.413]]}, "run_times": ["melt and quench of 2 cells with the learned potential PET-MAD, 64 runs (167 atoms): 2,192 to 5,399 s each on 4 vCPUs (AMD EPYC, Intel Xeon).", "r²SCAN relaxation, 127 runs (167 atoms): 117 to 1,279 s each on 16 vCPUs (AMD EPYC, Intel Xeon).", "HSE06 single point, 4 runs (167 atoms): 496 to 995 s each on 16 vCPUs (AMD EPYC, Intel Xeon)."]}